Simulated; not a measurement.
{"material": "amorphous Ge₂₈As₁₈Si₁₁Se₄₃", "family": "chalcogenide glasses", "design": {"Ge": 28, "As": 18, "Sb": 0, "Si": 11, "Ga": 0, "chalcogens": {"Se": 100}}, "nominal_atomic_percent": {"Ge": 28, "As": 18, "Si": 11, "Se": 43.0}, "method": "A learned potential (a NEP fitted to r²SCAN-D3) cooled 16 melts of about 400 atoms from 1400 K at 0.5 K/ps in LAMMPS. The melts were cooled under 0.1 GPa, which was then released. The densities and neighbours are the potential's, at 300 K, over the 16 that stayed amorphous. The mean coordination counts an atom's neighbours, which lie within 1.18 times the sum of the covalent radii. The neighbours are counted in the same way. The rest are means over small cells, which the potential quenched faster. r²SCAN-D3 in the DFT code relaxed the atoms without spin, in a cell whose volume the potential had set, and HSE06 was run on the result. A gap lies between a cell's highest filled and lowest empty levels at Γ. The gap without tail states leaves about four orbitals per hundred atoms out of each band. The formation energy is from the elements' crystals, with no correction. The quench is many orders of magnitude faster than any real melt's, and the glass has no hydrogen or pores, so a deposited film may be denser or lighter. This composition may crystallise or unmix when it is really melted. In tests r²SCAN-D3 lowered the potential's resting cells by 20 to 75 meV/atom, so the potential's structures are approximate.", "check_against_measurements": {"summary": "This method's density was compared with 44 bulk chalcogenide glasses. It was 5% low on average and 12% low at worst, and a change between any two was off by 4.4% (root mean square). Between like glasses of one series it did no better than keeping the volume of an atom constant. The error follows the composition, for a reason that is unchecked. Ge–As–Se glasses with at most 25% Ge and at least 60% Se were 6 to 10% too light and GeS₂ 12%, while selenides with 33 to 40% Ge were within 2%, glasses with Ga within about 3%, and tellurides 0 to 5% too light. The number density is the same quantity over the known mean mass, so it has the same errors. No deposited film was compared, and nor was any gap, formation energy or coordination number.", "properties": {"density": {"bar": "met", "least_change_taken_as_resolved": "13%"}, "number density": {"bar": "met", "least_change_taken_as_resolved": "13%"}}}, "density_g_per_cm3": {"mean": 4.21, "standard_error": 0.009}, "atoms_per_nm3": {"mean": 35.779, "standard_error": 0.075}, "mean_coordination": {"mean": 2.964, "standard_error": 0.005}, "formation_energy_ev_per_atom": {"mean": -0.125, "standard_error": 0.005}, "r2scan_gap_ev": {"mean": 0.76, "standard_error": 0.14}, "r2scan_gap_without_tail_states_ev": {"mean": 1.502, "standard_error": 0.058}, "hse06_gap_ev": {"mean": 1.105, "standard_error": 0.155}, "hse06_gap_without_tail_states_ev": {"mean": 1.903, "standard_error": 0.065}, "each_glass_density_g_per_cm3": [4.216, 4.235, 4.188, 4.245, 4.217, 4.187, 4.286, 4.195, 4.214, 4.163, 4.157, 4.248, 4.179, 4.191, 4.249, 4.196], "neighbours": {"As": {"As": {"number": 1.135, "distance_angstrom": 2.496}, "Ge": {"number": 1.362, "distance_angstrom": 2.506}, "Si": {"number": 0.402, "distance_angstrom": 2.398}, "Se": {"number": 0.214, "distance_angstrom": 2.448}}, "Ge": {"As": {"number": 0.876, "distance_angstrom": 2.506}, "Ge": {"number": 0.871, "distance_angstrom": 2.537}, "Si": {"number": 0.037, "distance_angstrom": 2.45}, "Se": {"number": 1.918, "distance_angstrom": 2.471}}, "Si": {"As": {"number": 0.658, "distance_angstrom": 2.398}, "Ge": {"number": 0.095, "distance_angstrom": 2.45}, "Si": {"number": 0.054, "distance_angstrom": 2.352}, "Se": {"number": 3.195, "distance_angstrom": 2.296}}, "Se": {"As": {"number": 0.089, "distance_angstrom": 2.448}, "Ge": {"number": 1.249, "distance_angstrom": 2.471}, "Si": {"number": 0.817, "distance_angstrom": 2.296}}}, "small_cells": {"asked": 6, "relaxed": 6, "with_hse06": 6, "whose_relaxation_ended_early": 0, "with_crystalline_order": 0}, "run_times": ["a learned potential's quench at 0.5 K/ps in LAMMPS, 4 melts to a run, 4 runs (400 atoms): 9,217 to 9,330 s each on 4 vCPUs (AMD EPYC).", "a learned potential's quench of 6 small cells in LAMMPS (79 atoms): 295 s on 4 vCPUs (AMD EPYC).", "r²SCAN-D3 relaxation, 6 runs (77 to 79 atoms): 155 to 299 s each on 16 vCPUs (AMD EPYC, Intel Xeon).", "r²SCAN-D3 single point, 6 runs (77 to 79 atoms): 8 to 15 s each on 16 vCPUs (AMD EPYC, Intel Xeon).", "HSE06 single point, 6 runs (77 to 79 atoms): 23 to 45 s each on 16 vCPUs (AMD EPYC, Intel Xeon)."]}